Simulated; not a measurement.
{"formula": "ScZr2NiAu2Al3", "space_group": "Amm2", "property": "electric field gradients and quadrupole couplings", "method": {"name": "r²SCAN", "program": "our DFT code", "known_error": "These runs use's own PAW data, which differ from the ground state's."}, "notes": ["The gradients are for atoms at rest. Vzz is the tensor's principal value of largest size. A coupling is the size of eQVzz/h, for the isotope's tabulated quadrupole moment Q (Stone, IAEA, INDC(NDS)-0833, 2021). A site's number counts its element's sites in the structure's order.", "Spin–orbit coupling is left out, which can move the gradients at and beside Au. In our tests it moved some heavy elements' by next to nothing, and Bi's in Bi₂Se₃ by over half."], "caution": "Some of these results are doubtful; see the notes after them.", "structure": {"cell": {"a": 4.019, "b": 11.595, "c": 6.8}, "sites": [["Sc", "2a", 0, 0, 0], ["Zr", "4d", 0, 0.2003, 0.4004], ["Ni", "2a", 0, 0, 0.5992], ["Au", "4e", 0.5, 0.165, 0.101], ["Al", "2b", 0.5, 0, 0.3677], ["Al", "4e", 0.5, 0.1182, 0.7185]], "relaxed_in": "r²SCAN", "starting_structure": "a calculated one from the Open Quantum Materials Database"}, "values": {"sites": {"Sc": {"Vzz_1e21_V_per_m2": -2.52, "asymmetry": 0.82, "isotope": "45Sc", "quadrupole_coupling_size_MHz": 13.4, "highest_NQR_line_MHz": 2.66}, "Zr": {"Vzz_1e21_V_per_m2": -5.39, "asymmetry": 0.91, "isotope": "91Zr", "quadrupole_coupling_size_MHz": 22.9, "highest_NQR_line_MHz": 6.15}, "Ni": {"Vzz_1e21_V_per_m2": -1.99, "asymmetry": 0.66, "isotope": "61Ni", "quadrupole_coupling_size_MHz": 7.8, "highest_NQR_line_MHz": 4.17}, "Au": {"Vzz_1e21_V_per_m2": 11.2, "asymmetry": 0.84, "Vzz_axis": "towards a neighbouring Al", "isotope": "197Au", "quadrupole_coupling_size_MHz": 149, "highest_NQR_line_MHz": 82.6}, "Al1": {"Vzz_1e21_V_per_m2": 1.08, "asymmetry": 0.06, "isotope": "27Al", "quadrupole_coupling_size_MHz": 3.82, "highest_NQR_line_MHz": 1.15}, "Al2": {"Vzz_1e21_V_per_m2": 0.8, "asymmetry": 0.6, "isotope": "27Al", "quadrupole_coupling_size_MHz": 2.83, "highest_NQR_line_MHz": 0.8}}}, "ground_state": {"method": "r²SCAN", "program": "our DFT code", "energy_above_hull_meV_per_atom": 5, "magnetic_order": "none"}, "notes_on_the_results": {"notes": ["By Löwdin's projections in our DFT code, Au's d orbitals hold 9.48 electrons, and dxy + dx²−y² − (dxz + dyz)/2 − dz² is −0.02, with z along the axis of Vzz. These counts move charge from anions to cations, so they compare only between sites with like neighbours, and to about 0.03 electron. A positive imbalance makes Vzz more positive, but uneven p orbitals, which aren't counted, often outweigh it.", "The gradient at Au is less sure than the known error says. Those of linear gold(I) were 11 to 38% too small, and those of square-planar gold(III) up to 1.9 mm/s off, most of all where the measured one is near zero.", "The gradient at Ni is less sure than the known error says. In our repeats of gradients over 0.3 × 10²¹ V/m² that passed our other checks, our DFT code's and VASP's sizes differed by over a quarter at 17 of 48 sites of Ni, against 4% of the sites of most other elements.", "At Sc, Zr, Ni, Al1 and Al2, a coarser mesh of k-points may change the gradient by up to a quarter, or by 0.04 × 10²¹ V/m² where it is small.", "Where the asymmetry is near 1, Vzz's sign and axis say little."]}, "run_times": {"this_property": ["Our DFT code, r²SCAN single point with electric field gradients (9 atoms, 2,496 k-points): 4.3 min on 4 vCPUs (Intel Xeon).", "Our DFT code, r²SCAN single point with electric field gradients on a coarser k-mesh as a check (9 atoms, 1,152 k-points): 2.2 min on 4 vCPUs (Intel Xeon).", "Our DFT code, r²SCAN single point (9 atoms, 540 k-points): 51 s on 4 vCPUs (AMD EPYC).", "Together these used 29 vCPU-minutes."]}}